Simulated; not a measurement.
{"formula": "LiSiON", "space_group": "Pca2_1", "property": "Raman spectrum", "method": {"name": "harmonic modes at Γ, from force constants, Born charges and Raman tensors by perturbation theory in r²SCAN, with Placzek's formula for a powder's areas at 532 nm and 300 K, off resonance", "program": "The DFT code, with our own scripts for the modes, their symmetries and their areas", "known_error": "In our tests on 40 insulators, half of 110 measured Raman lines were met within 1.4%, and nine in ten within 7%; the line of largest area was the one that is measured strongest in 8 of 10 crystals (whose spectra we took from memory), and no efficiency was set against a measured one."}, "notes": ["Strongest means of largest area. Widths aren't calculated, and a narrow line may stand taller.", "Only a few kinds of bond are examined in naming a mode's motion, so it may also stretch others.", "The remaining notes are on the crystal's structure and ground state.", "The gap in r²SCAN is typically 20 to 30% too narrow, by our tests."], "values": {"lines_allowed_by_symmetry": 45, "strongest_line_cm-1": 404, "strongest_line_percent_of_area": 24, "strongest_line_efficiency_1e-9_per_cm_per_sr": 25, "total_efficiency_1e-9_per_cm_per_sr": 100, "lines": [{"frequency_cm-1": 206, "symmetry": "B1", "area_percent_of_strongest": 1, "kinetic_energy_and_motion": "O 44%, N 24%, Si 21%"}, {"frequency_cm-1": 230, "symmetry": "A1", "area_percent_of_strongest": 23, "kinetic_energy_and_motion": "O 44%, Li 32%, Si 18%"}, {"frequency_cm-1": 242, "symmetry": "A2", "area_percent_of_strongest": 2, "kinetic_energy_and_motion": "O 51%, Si 24%, N 16%"}, {"frequency_cm-1": 250, "symmetry": "A1", "area_percent_of_strongest": 31, "kinetic_energy_and_motion": "Li 41%, N 20%, O 20%"}, {"frequency_cm-1": 276, "symmetry": "A2", "area_percent_of_strongest": 15, "kinetic_energy_and_motion": "O 53%, Li 39%"}, {"frequency_cm-1": 279, "symmetry": "B2", "area_percent_of_strongest": 10, "kinetic_energy_and_motion": "O 51%, Li 35%"}, {"frequency_cm-1": 298, "symmetry": "B1", "area_percent_of_strongest": 2, "kinetic_energy_and_motion": "Li 66%, Si 21%"}, {"frequency_cm-1": 317, "symmetry": "A2", "area_percent_of_strongest": 5, "kinetic_energy_and_motion": "Li 42%, O 34%, Si 22%"}, {"frequency_cm-1": 324, "symmetry": "A1", "area_percent_of_strongest": 3, "kinetic_energy_and_motion": "O 46%, Li 35%, N 16%"}, {"frequency_cm-1": 337, "symmetry": "B2", "area_percent_of_strongest": "<1", "kinetic_energy_and_motion": "Li 63%, O 31%"}, {"frequency_cm-1": 354, "symmetry": "A2", "area_percent_of_strongest": 2, "kinetic_energy_and_motion": "Li 38%, O 33%, Si 18%"}, {"frequency_cm-1": 360, "symmetry": "B1", "area_percent_of_strongest": "<1", "kinetic_energy_and_motion": "O 81%"}, {"frequency_cm-1": 365, "symmetry": "B2", "area_percent_of_strongest": 2, "kinetic_energy_and_motion": "O 75%"}, {"frequency_cm-1": 384, "symmetry": "A1", "area_percent_of_strongest": 11, "kinetic_energy_and_motion": "Li 39%, Si 31%, N 23%"}, {"frequency_cm-1": 398, "symmetry": "B1", "area_percent_of_strongest": 20, "kinetic_energy_and_motion": "Li 35%, O 30%, Si 27%"}, {"frequency_cm-1": 404, "symmetry": "A1", "area_percent_of_strongest": 100, "kinetic_energy_and_motion": "Si 38%, O 36%, Li 25%"}, {"frequency_cm-1": 423, "symmetry": "A2", "area_percent_of_strongest": "<1", "kinetic_energy_and_motion": "Li 40%, N 38%, Si 16%"}, {"frequency_cm-1": 426, "symmetry": "B2", "area_percent_of_strongest": 18, "kinetic_energy_and_motion": "Li 42%, N 24%, O 18%"}, {"frequency_cm-1": 429, "symmetry": "A1", "area_percent_of_strongest": 51, "kinetic_energy_and_motion": "Li 31%, O 31%, Si 22%"}, {"frequency_cm-1": 457, "symmetry": "B2", "area_percent_of_strongest": "<1", "kinetic_energy_and_motion": "Li 65%, Si 27%"}, {"frequency_cm-1": 461, "symmetry": "B1", "area_percent_of_strongest": "<1", "kinetic_energy_and_motion": "Li 66%, N 20%"}, {"frequency_cm-1": 462, "symmetry": "A2", "area_percent_of_strongest": "<1", "kinetic_energy_and_motion": "Li 51%, O 30%"}, {"frequency_cm-1": 471, "symmetry": "A2", "area_percent_of_strongest": 1, "kinetic_energy_and_motion": "Si 67%, O 15%"}, {"frequency_cm-1": 478, "symmetry": "B1", "area_percent_of_strongest": "<1", "kinetic_energy_and_motion": "Li 67%, O 24%"}, {"frequency_cm-1": 481, "symmetry": "B2", "area_percent_of_strongest": "<1", "kinetic_energy_and_motion": "Li 40%, Si 38%"}, {"frequency_cm-1": 513, "symmetry": "A1", "area_percent_of_strongest": 11, "kinetic_energy_and_motion": "Li 82%"}, {"frequency_cm-1": 518, "symmetry": "A1", "area_percent_of_strongest": 7, "kinetic_energy_and_motion": "Si 42%, N 37%, O 17%"}, {"frequency_cm-1": 537, "symmetry": "A2", "area_percent_of_strongest": "<1", "kinetic_energy_and_motion": "Li 70%"}, {"frequency_cm-1": 563, "symmetry": "B1", "area_percent_of_strongest": 1, "kinetic_energy_and_motion": "N 40%, Li 28%, Si 16%"}, {"frequency_cm-1": 624, "symmetry": "B2", "area_percent_of_strongest": "<1", "kinetic_energy_and_motion": "N 32%, Li 29%, Si 22%"}, {"frequency_cm-1": 631, "symmetry": "A2", "area_percent_of_strongest": "<1", "kinetic_energy_and_motion": "Si 65%, N 29%"}, {"frequency_cm-1": 632, "symmetry": "B2", "area_percent_of_strongest": "<1", "kinetic_energy_and_motion": "Si 60%, N 33%"}, {"frequency_cm-1": 688, "symmetry": "B1", "area_percent_of_strongest": "<1", "kinetic_energy_and_motion": "Si 90%"}, {"frequency_cm-1": 834, "symmetry": "A1", "area_percent_of_strongest": 15, "kinetic_energy_and_motion": "N 71%, Si 28%"}, {"frequency_cm-1": 849, "symmetry": "B1", "area_percent_of_strongest": 3, "kinetic_energy_and_motion": "N 74%, Si 26%"}, {"frequency_cm-1": 861, "symmetry": "A1", "area_percent_of_strongest": 7, "kinetic_energy_and_motion": "N 84%"}, {"frequency_cm-1": 874, "symmetry": "A2", "area_percent_of_strongest": 2, "kinetic_energy_and_motion": "N 84%"}, {"frequency_cm-1": 875, "symmetry": "B2", "area_percent_of_strongest": 1, "kinetic_energy_and_motion": "N 78%, Si 15%"}, {"frequency_cm-1": 907, "symmetry": "B1", "area_percent_of_strongest": 1, "kinetic_energy_and_motion": "N 84%"}, {"frequency_cm-1": 920, "symmetry": "A2", "area_percent_of_strongest": "<1", "kinetic_energy_and_motion": "N 80%"}, {"frequency_cm-1": 947, "symmetry": "B2", "area_percent_of_strongest": 1, "kinetic_energy_and_motion": "N 74%"}, {"frequency_cm-1": 974, "symmetry": "B1", "area_percent_of_strongest": "<1", "kinetic_energy_and_motion": "O 50%, Si 38%; stretches Si–O"}, {"frequency_cm-1": 978, "symmetry": "B2", "area_percent_of_strongest": 1, "kinetic_energy_and_motion": "O 45%, Si 44%; stretches Si–O"}, {"frequency_cm-1": 979, "symmetry": "A2", "area_percent_of_strongest": 8, "kinetic_energy_and_motion": "O 52%, Si 40%; stretches Si–O"}, {"frequency_cm-1": 1051, "symmetry": "A1", "area_percent_of_strongest": 49, "kinetic_energy_and_motion": "O 59%, Si 39%; stretches Si–O"}], "optical_modes_by_where_symmetry_allows_them": {"Raman": "12A2", "Raman and infrared": "11A1 + 11B1 + 11B2"}, "mean_electronic_permittivity": 3.18}, "structure": {"cell": {"a": 5.186, "b": 6.348, "c": 4.747}, "sites": [["Li", "4a", 0.0979, 0.1132, 0], ["Si", "4a", 0.0809, 0.6207, 0.0132], ["O", "4a", 0.0397, 0.1555, 0.5942], ["N", "4a", 0.1088, 0.5855, 0.6493]], "relaxed_in": "r²SCAN", "starting_structure": "a calculated one from the Materials Project"}, "ground_state": {"method": "r²SCAN", "program": "dft", "energy_above_hull_meV_per_atom": 0, "magnetic_order": "none"}, "notes_on_the_results": {"notes": ["In the vibration at 404 cm⁻¹, with the largest move of an atom taken as 0.1 Å, the first-order changes of length include +0.02 to +0.03 Å for Si–N (1.75 to 1.76 Å long), −0.15 to +0.06 Å for Li–O (1.90 to 1.97 Å long, and changing most at 1.97) and −0.05 Å for Li–N (2.30 Å long).", "Polar modes are given at their transverse frequencies, with only the Raman area that is scattered within about 15 cm⁻¹ of those. Their longitudinal and oblique waves scatter at other frequencies, up to 1110 cm⁻¹, and are left out of the lines, the total and the shares.", "A separate calculation of its harmonic spectrum, by frozen waves, found no imaginary mode at its own wavevectors."]}, "run_times": {"this_property": ["r²SCAN DFPT Γ-point phonons, permittivity and Born charges with their ground state (16 atoms, 72 k-points, further k-points of its own for the field's response): 22 s on 16 vCPUs (AMD EPYC).", "r²SCAN DFPT Raman tensors and χ⁽²⁾ with their ground state (16 atoms, 36 k-points, 80-point k-mesh for the density and further k-points of its own for the field's response): 25 s on 16 vCPUs (AMD EPYC).", "Together these used 13 vCPU-minutes."]}}